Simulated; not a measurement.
{"formula": "CaCr2Al20", "space_group": "Fd-3m", "property": "surface energy and work function", "of": {"face": "(1 1 0)", "termination": "half a plane of CrAl, with 2 Al at 0.18 Å beneath it as cut"}, "method": {"name": "r²SCAN on a slab", "program": "dft", "known_error": "In our r²SCAN tests on four faces of Fe and Ni, work functions were 0.25 to 1.0 eV too low, and Fe's mean surface energy matched measurement; other magnets' are untested."}, "notes": ["The slab was started in the crystal's magnetic order, and no other was tried at the face.", "The surface stress is rough: in our test on one face of a metal, it went from 0.8 to 1.9 N/m with the mesh and the thickness.", "The moments are sizes, for each element's outermost atoms, however deep those lie. Each is within a sphere whose radius is about 0.4 of its atom's shortest bond, so a change in that bond at the face changes the value by that alone.", "The cut leaves half of one plane on each side, and a face that ends in a whole plane can have very different values.", "The slab is bare and stoichiometric. A learned potential (PET-OMat) chose its cut and starting positions, from which r²SCAN relaxed it. A reconstruction may have been missed, and no other thickness was tried.", "The remaining notes are on the crystal's structure and ground state.", "r²SCAN puts the magnetic metals Cr, Fe and Co too low in energy beside many of their compounds, so one that has been made can seem unstable, most of all where that element is among its competing phases.", "r²SCAN can give a metal moments that are too large, or that the real one lacks, and can choose the wrong order."], "values": {"surface_energy_J_per_m2": 1.16, "work_function_eV": 4.28, "tensile_surface_stress_averaged_over_directions_N_per_m": 2.1, "outer_atoms_move_out_from_slab_middle_A": {"Al": -0.29, "Cr": 0.0}, "moment_within_spheres_of_topmost_atoms_μB": {"Cr": 3.4}, "their_moment_within_spheres_in_the_crystal_μB": {"Cr": 1.71}}, "structure": {"origin_choice": 2, "cell": {"a": 14.382}, "sites": [["Ca", "8a", 0.125, 0.125, 0.125], ["Cr", "16d", 0.5, 0.5, 0.5], ["Al", "16c", 0, 0, 0], ["Al", "48f", 0.4884, 0.125, 0.125], ["Al", "96g", 0.0584, 0.0584, 0.3262]], "relaxed_in": "r²SCAN", "starting_structure": "a calculated one from the Materials Project", "slab": {"atoms": 138, "thickness_A": 15.3, "surface_cell": {"a": 10.17, "b": 14.38, "gamma": 90.0}}}, "ground_state": {"method": "r²SCAN", "program": "dft", "energy_above_hull_meV_per_atom": 6, "magnetic_order": "ferromagnetic"}, "notes_on_the_results": {"notes": ["The cut breaks 38.3 Al–Al (2.70 to 3.08 Å), 8.2 Cr–Al (2.55 to 2.77 Å) and 6.8 Ca–Al (3.11 to 3.20 Å) bonds per nm², for the two new faces together.", "Another cut of this face gives 1.16 J/m², as the mean of its two sides.", "Another cut of this face gives 1.13 J/m², as the mean of its two sides."]}, "run_times": {"this_property": ["The learned potential PET-OMat, first guess at the structure, which DFT may not use (46 atoms): 10 s on 4 vCPUs (AMD EPYC).", "The learned potential PET-OMat, screening and relaxations of candidate slabs, 5 runs: from 8 s (at most 96 atoms) to 3.4 min (at most 200 atoms, 5 faces) on 16 vCPUs, summing to 8.2 min.", "r²SCAN relaxation in a fixed cell, 7 runs (spin-polarised, cell with vacuum): from 1.7 min (92 atoms, 16 k-points, 4 steps) to 9.0 min (138 atoms, 12 k-points, 5 steps) on 16 vCPUs (AMD EPYC), summing to 28 min.", "r²SCAN single point, 9 runs (spin-polarised): from 2.2 min (92 atoms, 36 k-points, cell with vacuum) to 11 min (138 atoms, 24 k-points, cell with vacuum) on 16 vCPUs (AMD EPYC), summing to 38 min.", "r²SCAN single point (138 atoms, 24 k-points, spin-polarised, cell with vacuum): 5.8 min on 32 vCPUs (AMD EPYC).", "Together these used 23 vCPU-hours.", "These runs were for 7 cuts of its faces together."]}}